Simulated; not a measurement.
{"fragment": "cyclo[CCHCHCHCH]", "formula": "C5H4", "covered_by": "Si*, 15 in the cell, or 13.0 a nm²", "face": "NiSi(111)", "about": "Part of a network of reactions for the thermal atomic layer deposition of NiSi on itself. The slab was cut from the crystal at rev-vdW-DF2's lattice (a = 5.156, b = 3.364, c = 5.600 Å), and is 8.2 Å thick, with its lowest 57% of atoms held and Ni and Si outermost. In rev-vdW-DF2 it had the lowest surface energy, by only 1 to 3%, of 39 endings of 9 low-index faces that aren't polar, each in its smallest cell, at chemical potentials midway between those of the film's equilibria with its two neighbouring solids. In rev-vdW-DF2's tests of this slab with Cl, CO and an adatom, a finer k-mesh than the energies' moved an energy of adsorption by up to 0.01 eV (0.8%), a wider cell (where the site was the same) by 0.009 eV (0.7%), and more held layers by 0.03 eV (2.3%), where the percentages are of those energies' mean size.", "method": "Plane-wave PAW DFT in our DFT code. rev-vdW-DF2 made the structures and vibrations, from starts that learned potentials proposed, and r²SCAN+rVV10, optB88-vdW and RPBE are single points on those structures. optB88-vdW is close kin to rev-vdW-DF2, so their agreement shows little. RPBE has no dispersion, so it binds large fragments too weakly, to the slab and to each other. A star marks what is adsorbed. Energies are electronic, with no zero-point energy unless they say so. PET-MAD ran with D3 dispersion. The slab is Ni42Si48, with its lowest 51 atoms held, in a cell of 1.16 nm² by 27.5 Å, with a dipole correction. Its k-mesh is 2×2 shifted for structures and 3×3 shifted for energies, which are extrapolated from a Gaussian smearing of 0.2 eV. Each energy had a search for lower electronic states. rev-vdW-DF2's also tested for a magnet, and the other methods have spin only where it found one. In a bond or a structure the slab's atoms are marked (s) and the layer's (l), and z is from the slab's highest atom under the layer alone. Atoms count as bonded within 1.22 times the sum of their covalent radii plus 0.1 Å, and hollows of different stacking aren't told apart. Wavenumbers are with the slab held still, so by the reduced mass the stretch of a bond to one of its atoms is too low, by up to about half where that atom is much the lighter. The layer is held still too, so the stretch of a heavy atom's bond to one of its light atoms can be several times too low. The layer serves as the surface. Its atoms stay near their places in the lowest arrangement found in which all touch the slab, and none of the slab's moves by over about 1.8 Å. Each energy is taken against that layer alone. Whatever the equation names is added to the whole layer. Whether such a layer would form, or last at a process's temperature, isn't tested here.", "the_layer_alone_in_rev-vdW-DF2": {"copies_by_their_bonds": {"Si to 2 Si": 6, "Si to 2 Ni and 1 Si": 3, "Si to 1 Ni and 2 Si": 3, "Si to 1 Ni and 1 Si": 3}, "contacts_of_bonding_length_between_copies": {"Si–Si": 21}}, "known_errors": ["Against 9 binding energies of H, O and small molecules on Ru, Rh and Ir, derived from measurements, the mean absolute error was 0.33 eV (29% of the mean size) in rev-vdW-DF2, 0.49 (43%) in r²SCAN+rVV10, 0.33 (29%) in optB88-vdW and 0.29 (25%) in RPBE. In rev-vdW-DF2, all of them were too strong. RPBE's error is mostly that of NH₃ and two alkanes, which it binds too weakly or not at all. In rev-vdW-DF2, 7 differences between them of over 0.2 eV (0.61 on average) were 25% off, and 100% had the right sign. So rev-vdW-DF2 missed our pass mark (0.2 eV and 25%, with differences under 50% off and 85% right in sign). Trends between faces are barely tested. No measured case had a halogen, a precursor or a large ligand, or was on Mo or a compound.", "That check is of clean faces. Among spectators only two values were checked, water's binding among O on Ru and CO's barrier to burning among O on Rh (with 0.44 of a layer, against the measured 0.5), and the mean absolute error was 0.18 eV (20% of the mean size) in rev-vdW-DF2, 0.33 (37%) in r²SCAN+rVV10, 0.18 (21%) in optB88-vdW and 0.27 (30%) in RPBE. These are too few for a pass.", "A lower arrangement may exist. A fragment that is no step's reactant has seldom had such a start.", "Of 161 random states and tops on covered faces, a search twice as long from another seed found one lower by over 0.1 eV for 29 (18%), by 1.12 eV at most, and only a higher one for 25. It found one for 1 of the 2 that had none.", "In 14 random cases with no spin in the narrower cells, VASP's r²SCAN+rVV10 gave the saddles' heights over their two ends within 0.008 eV of this program's on average (1.0% of their mean size), and 0.04 eV at worst."], "search": "The learned potential PET-MAD relaxed 112 starts, and then 96 changes to the lowest. Another learned potential relaxed the lowest again, with more starts. DFT relaxed 5 of the proposed structures.", "reaction": "5 CH4(g) → cyclo[CCHCHCHCH]* + 8 H2(g)", "its_energy_eV": {"covered": {"rev-vdW-DF2": 5.52, "r²SCAN+rVV10": 6.36, "optB88-vdW": 5.4, "RPBE": 6.92, "range": "1.52 eV, 25% of their mean size (0.96 eV without RPBE)", "signs": "agree"}, "clean": {"rev-vdW-DF2": 5.24, "r²SCAN+rVV10": 5.8, "optB88-vdW": 5.22, "RPBE": 6.6}}, "rise_from_the_clean_face_eV": {"rev-vdW-DF2": 0.28, "r²SCAN+rVV10": 0.56, "optB88-vdW": 0.18, "RPBE": 0.32, "range": "0.38 eV, 113% of their mean size (0.38 eV without RPBE)", "signs": "agree"}, "in_rev-vdW-DF2": {"bonded": "C to 1 Si (×2)", "bonded_on_the_clean_face": "C to 1 Ni and 1 Si; C to 1 Si", "bonds_to_the_slab_Å": {"C1–Si(l)": [1.87], "C8–Si(l)": [2.0]}, "own_bonds_Å": {"C1–C2": 1.38, "C2–H3": 1.09, "C2–C4": 1.44, "C4–H5": 1.09, "C4–C6": 1.37, "C6–H7": 1.09, "C1–C8": 1.51, "C6–C8": 1.48, "C8–H9": 1.1}, "bader_charge_e": -1.28, "bader_charges_e": {"C1": -0.75, "C2": -0.05, "H3": 0.02, "C4": -0.04, "H5": 0.04, "C6": -0.06, "H7": 0.04, "C8": -0.53, "H9": 0.05}, "work_function_eV": {"the_layer_alone": 4.43, "with_it": 4.19}, "structure_Å": "C1 0.00 0.00 3.51; C2 0.49 1.08 4.21; H3 0.06 2.09 4.19; C4 1.67 0.71 4.95; H5 2.25 1.39 5.58; C6 1.93 -0.61 4.74; H7 2.73 -1.20 5.18; C8 0.93 -1.16 3.80; H9 0.44 -2.09 4.11; Si(l) -1.19 -0.04 2.07; Si(l) 1.81 -1.62 2.06"}, "run_times": ["a search for a fragment's layers with the learned potential PET-MAD (111 atoms): 1,681 s on 16 vCPUs (AMD EPYC).", "anneals by molecular dynamics, and relaxations with a learned potential, and not DFT (105 atoms): 44 s on one shared H100.", "relaxations with a learned potential, and not DFT, 2 runs (105 to 114 atoms): 4 to 32 s each on one shared H100.", "rev-vdW-DF2 relaxation of a slab in our DFT code, 9 runs (105 to 114 atoms): 53 to 437 s each on 16 vCPUs (AMD EPYC, Intel Xeon).", "rev-vdW-DF2 single point on a slab in our DFT code, with a search for lower electronic states, 4 runs (105 to 114 atoms): 46 to 740 s each on 16 vCPUs (AMD EPYC, Intel Xeon).", "a search for a fragment's poses with the learned potential PET-MAD (114 atoms): 1,415 s on 16 vCPUs (Intel Xeon).", "r²SCAN+rVV10 single point on a slab in our DFT code, with a search for lower electronic states, 2 runs (105 to 114 atoms): 214 to 355 s each on 16 vCPUs (AMD EPYC, Intel Xeon).", "optB88-vdW single point on a slab in our DFT code, with a search for lower electronic states, 2 runs (105 to 114 atoms): 111 to 177 s each on 16 vCPUs (Intel Xeon).", "RPBE single point on a slab in our DFT code, with a search for lower electronic states, 2 runs (105 to 114 atoms): 66 to 189 s each on 16 vCPUs (Intel Xeon).", "rev-vdW-DF2 force constants of an adsorbate by finite differences in our DFT code, 2 runs (114 atoms): 381 to 879 s each on 16 vCPUs (AMD EPYC, Intel Xeon)."]}